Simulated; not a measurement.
{"formula": "Ge7Si9", "space_group": "Pm", "property": "orbital make-up of the electronic states", "method": {"name": "r²SCAN, with Löwdin's projections of the states", "program": "our DFT code", "known_error": "In our tests on 61 crystals, our DFT code and VASP agreed within 0.05 eV on a centre and 1 point on a share nine times in ten, but another choice of orbitals often changes a share by 10 to 60% of itself, and typically moves a centre by 0.1 eV, or by 0.3 for an early metal's d and 0.7 for a metal's p."}, "notes": ["Our DFT code projects the states on free atoms' orbitals, made orthogonal by Löwdin's method, and our own script averages over energy, so counts and shares are approximate.", "A shell's centre is the mean energy of the middle 80% of its filled states, over all its element's atoms, and its marks are the means around their 10% and 90% points. Its count includes its share of the bonds, so a formally empty shell has one too.", "Energies are from the valence-band top, and states are counted down to −17 eV. A shell may have gaps between its marks, so its centre is a mean and needn't be a level. Weight in a distant band can pull a mark far out, and the centre too.", "The shares of the highest filled and the lowest empty state are means over any states that are degenerate with them. Those within 0.3 eV can differ, since a flatter band nearby can outweigh that state.", "The rest of the states lies in shells that aren't named, such as most elements' outer s, or in no orbital, as between the atoms."], "structure": {"cell": {"a": 11.069, "b": 3.915, "c": 15.656, "beta": 90}, "sites": [["Ge", "1a", 0, 0, 0], ["Ge", "1a", 0.0033, 0, 0.4967], ["Ge", "1a", 0.0076, 0, 0.2487], ["Ge", "1a", 0.1261, 0, 0.6267], ["Ge", "1a", 0.1308, 0, 0.8733], ["Ge", "1a", 0.4998, 0, 0.4986], ["Ge", "1a", 0.6266, 0, 0.6267], ["Ge", "1a", 0.6306, 0, 0.3724], ["Ge", "1b", 0.253, 0.5, 0.1226], ["Ge", "1b", 0.2568, 0.5, 0.6262], ["Ge", "1b", 0.3813, 0.5, 0.2502], ["Ge", "1b", 0.3837, 0.5, 0.9964], ["Ge", "1b", 0.7574, 0.5, 0.625], ["Ge", "1b", 0.8768, 0.5, 0.2483], ["Si", "1a", 0.1286, 0, 0.1228], ["Si", "1a", 0.1329, 0, 0.3737], ["Si", "1a", 0.5038, 0, 0.7532], ["Si", "1a", 0.5066, 0, 0.2467], ["Si", "1a", 0.5094, 0, 0.9981], ["Si", "1a", 0.6292, 0, 0.123], ["Si", "1a", 0.6314, 0, 0.8745], ["Si", "1a", 1.0005, 0, 0.7511], ["Si", "1b", 0.2536, 0.5, 0.3751], ["Si", "1b", 0.2565, 0.5, 0.8725], ["Si", "1b", 0.3753, 0.5, 0.4983], ["Si", "1b", 0.3824, 0.5, 0.7516], ["Si", "1b", 0.751, 0.5, 0.1225], ["Si", "1b", 0.7534, 0.5, 0.874], ["Si", "1b", 0.7551, 0.5, 0.3749], ["Si", "1b", 0.8739, 0.5, 0.9989], ["Si", "1b", 0.8781, 0.5, 0.4972], ["Si", "1b", 0.8799, 0.5, 0.7521]], "relaxed_in": "r²SCAN", "starting_structure": "a calculated one from the Open Quantum Materials Database"}, "values": {"filled_shells": {"Ge 4s": {"electrons_per_atom": 1.3, "centre_eV": -9.35, "lower_mark_eV": -11.9, "upper_mark_eV": -5.1}, "Ge 4p": {"electrons_per_atom": 2.8, "centre_eV": -3.68, "lower_mark_eV": -8.9, "upper_mark_eV": -1.3}, "Si 3p": {"electrons_per_atom": 2.7, "centre_eV": -3.88, "lower_mark_eV": -8.9, "upper_mark_eV": -1.5}}, "shares_within_0.3_eV_of_the_valence_band_top_percent": {"Ge 4p": 51, "Si 3p": 46, "the rest": 3}, "shares_within_0.3_eV_of_the_conduction_band_bottom_percent": {"Si 3p": 36, "Ge 4p": 22, "Ge 4s": 16, "the rest": 25}, "shares_of_the_highest_filled_state_percent": {"Ge 4p": 56, "Si 3p": 41, "the rest": 3}, "shares_of_the_lowest_empty_state_percent": {"Si 3p": 35, "Ge 4p": 25, "Ge 4s": 20, "the rest": 19}}, "ground_state": {"method": "r²SCAN", "program": "our DFT code", "energy_above_hull_meV_per_atom": 9, "magnetic_order": "none"}, "notes_on_the_results": {"notes": ["The remaining notes are on the crystal's structure and ground state.", "At its size, the gap in r²SCAN is typically 20 to 40% too narrow, by our tests, and can be under half the real one."]}, "run_times": {"this_property": ["Our DFT code, r²SCAN single point with density of states (32 atoms, 72 k-points, 280-point k-mesh for the density of states): 3.3 min on 16 vCPUs (AMD EPYC)."]}}